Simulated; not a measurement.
{"formula": "Y3AlO6", "space_group": "Cmc2_1", "property": "point defect", "of": {"defect": "Cl on O's site", "site": ["O", "4a", 0, 0.4548, 0.7065]}, "method": {"name": "r²SCAN supercell at one k-point, searched from several starting structures in PBEsol, corrected for its size, and set against HSE06's band edges", "program": "VASP 6.6.1, with our DFT code for the band edges and the permittivity, and pydefect 0.10.1 for the correction", "known_error": "Twenty donors' levels were 0.15 eV from measured ones on average, but the seven deeper than 0.1 eV were 0.4 off and the worst 1.4; formation energies were 0.5 eV off for Schottky and Frenkel pairs, nearly all in halides, and a like calculation of neutral oxygen vacancies was 0.8 eV off."}, "notes": ["The remaining notes are on the crystal's structure and ground state.", "The gap in r²SCAN is typically 20 to 30% too narrow, by our tests."], "caution": "Some of these results are doubtful; see the notes after them.", "values": {"host_band_gap_eV": 6.08, "stable_charges": [1, 0, -1], "transition_levels": [{"charges": "+1/0", "above_valence_band_eV": 5.12, "below_conduction_band_eV": 0.96}, {"charges": "0/-1", "above_valence_band_eV": 5.23, "below_conduction_band_eV": 0.84}], "formation_energy_with_fermi_level_at_valence_band_top_eV": {"+1": -2.01, "0": 3.1, "-1": 8.34}, "formation_energy_with_fermi_level_in_mid_gap_eV": 1.02, "growth_for_these_energies": {"favours_the_defect": "most", "chemical_potentials_from_elements_at_0_K_eV": {"Cl": -3.42, "O": -5.55}, "in_equilibrium_with": ["the phases into which the crystal would decompose, in its place", "solid Y₂O₃ from the Materials Project", "solid YAlO₃ from the Materials Project", "solid YAl₂ from the Materials Project", "solid YOCl from the Materials Project"]}, "unpaired_electrons": {"+1": 0, "0": 1, "-1": 0}, "capture_of_a_carrier": {"charge_before": 0, "captures": "hole", "zero_phonon_line_eV": 5.12, "relaxation_energy_eV": 1.41, "mean_phonon_energy_meV": 63, "huang_rhys_factor": 22.5, "classical_barrier_to_nonradiative_capture_eV": 2.44, "emission_peak_if_radiative_eV": 3.71, "emission_width_at_300_K_eV": 0.76}}, "structure": {"cell": {"a": 8.818, "b": 11.051, "c": 5.355}, "sites": [["Y", "4a", 0, 0.1032, 0], ["Y", "8b", 0.1927, 0.3941, 0.0447], ["Al", "4a", 0, 0.3056, 0.5813], ["O", "4a", 0, 0.2864, 0.2539], ["O", "4a", 0, 0.4548, 0.7065], ["O", "8b", 0.153, 0.238, 0.7453], ["O", "8b", 0.1605, 0.0157, 0.2738]], "relaxed_in": "r²SCAN", "starting_structure": "a calculated one from the Materials Project"}, "ground_state": {"method": "r²SCAN", "program": "our DFT code", "energy_above_hull_meV_per_atom": 15, "magnetic_order": "none"}, "notes_on_the_results": {"notes": ["Charges from +1 to −1 were calculated, in a supercell of 80 atoms whose images lie 10.3 Å apart. There, at one mean-value k-point, away from Γ, VASP relaxed twelve defect structures with PBEsol, and then, with r²SCAN, the best at each charge that the defect held. A relaxation stops, often at its first step in the second functional, once it is predicted to gain under 4 meV more in the first or 8 meV in the second, and that gain is counted. One that runs out of steps may have up to 50 meV left. The size correction (after Kumagai and Oba) uses a static permittivity of 12.8 to 13.7 by axis. Of three sites it is on the one that is lowest at a charge of +1, by 0.22 and 0.55 eV in PBEsol. Its other charges were started only there, and on another site its levels may differ. Of the four sites that O has, only three were calculated.", "Aligned by the mean electrostatic potential, HSE06's valence-band top lies 0.76 eV below r²SCAN's, and its conduction-band bottom 0.21 eV above r²SCAN's, whose gap is 5.10 eV with the supercell's settings. Unless it is said below, a deep level stays put while those edges move, so its depth changes by that edge's shift.", "At a charge of +1, it has 1 Al at 2.20 Å and 4 Y at 2.72 to 2.80 Å, where O had 1 Al at 1.78 Å and 4 Y at 2.54 to 2.57 Å. At a charge of 0, with one unpaired electron and 44% of the atoms' spin on one Al, two O and one Y, it has 1 Al at 2.37 Å, 4 Y at 2.72 to 2.80 Å and 3 O at 2.81 Å, where O had 1 Al at 1.78 Å, 4 Y at 2.54 to 2.57 Å and 3 O at 2.76 to 2.86 Å. At a charge of −1, it has 1 Al at 2.50 Å, 4 Y at 2.71 to 2.81 Å and 6 O at 2.79 to 3.01 Å, where O had 1 Al at 1.78 Å, 4 Y at 2.54 to 2.57 Å and 6 O at 2.76 to 3.06 Å, and one Al atom has moved 0.8 Å away from the defect's site.", "These energies put the crystal 15 meV per atom above its competing phases of other formulas, which is within the functional's error, so it is taken as level with them, which narrows the chemical potentials' range or fixes them.", "At a charge of 0 the defect can capture a hole from the valence-band top, which frees 5.12 eV. The atoms then move, by 2.1 amu^½ Å in mass-weighted distance, and give 1.41 eV to phonons, so the emission peaks at 3.71 eV. Of that relaxation, 0.24 eV is the correction for the cell's size, mostly for the ions' polarisation beyond it. The motion and its forces are only those within the cell. By the forces that set off that motion, the phonons' mean energy is 63 meV, and so the Huang–Rhys factor is 23. That makes the band 0.70 eV wide at half its height in the cold, and 0.76 eV at 300 K. The two states' parabolas cross 2.4 eV up, which is the classical barrier to capture without light. Any error in HSE06's gap passes into these energies. Stiff modes rule the phonons' mean energy, so the Huang–Rhys factor is a lower bound. The hole is taken from its band's edge, though by this method it first traps itself in this crystal, by 0.62 eV, which would lower the zero-phonon line by as much. In our tests in GaN, this method's emission peaks were 0.15 to 0.9 eV too low.", "Cl₂ and O₂ are taken as no richer than at 1000 K and 1 bar, and all else is at 0 K. With the Fermi level less than 2.01 eV above the valence-band top its energy is below zero, so it would form until it had pushed the Fermi level back.", "The charge 0 is stable by only 0.06 eV, which is within this method's error, so it may not be stable at all. Only the nearest neighbours are listed, so longer bonds may be left out. HSE06 often makes so wide a gap too narrow, by a few tenths of an eV or, in the widest, by over 2 eV, so levels may lie further from one edge or both than is given, and one just inside the true gap may be missed. The edges' error also passes into the formation energies of charged states, and of those with a shallow or localised carrier.", "The remaining notes are on the crystal's structure and ground state.", "Learned potentials relaxed some other structures of this formula and put them higher, and DFT didn't calculate them, so one may still be lower."]}, "run_times": {"this_property": ["Our DFT code, r²SCAN single point (20 atoms, 48 k-points): 19 s on 4 vCPUs (Intel Xeon Platinum 8488C).", "Our DFT code, HSE06 single point with band energies (20 atoms, 36 k-points, bands at 5 k-points): 1.9 min on 16 vCPUs (AMD EPYC).", "Our DFT code, r²SCAN single point with band energies (20 atoms, 90 k-points, bands at 4 k-points): 14 s on 4 vCPUs (AMD EPYC 9R45).", "Our DFT code, r²SCAN DFPT Γ-point phonons, permittivity and Born charges with their ground state (20 atoms, 48 k-points, further k-points of its own for the field's response): 39 s on 16 vCPUs (AMD EPYC).", "pydefect, finite-size charge corrections, 19 runs: 2 to 3 s each on 4 vCPUs (Intel Xeon), summing to 43 s.", "Its runs, timed or not, include those on the perfect crystal, and any on an element, but not those behind its hull of competing phases."]}}